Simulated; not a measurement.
{"formula": "Cu2HgI3Br", "space_group": "Cm", "property": "orbital make-up of the electronic states", "method": {"name": "r²SCAN+rVV10, with Löwdin's projections of the states", "program": "our DFT code", "known_error": "In our tests on 61 crystals, our DFT code and VASP agreed within 0.05 eV on a centre and 1 point on a share nine times in ten, but another choice of orbitals often changes a share by 10 to 60% of itself, and typically moves a centre by 0.1 eV, or by 0.3 for an early metal's d and 0.7 for a metal's p."}, "notes": ["Our DFT code projects the states on free atoms' orbitals, made orthogonal by Löwdin's method, and our own script averages over energy, so counts and shares are approximate.", "A shell's centre is the mean energy of the middle 80% of its filled states, over all its element's atoms, and its marks are the means around their 10% and 90% points. Its count includes its share of the bonds, so a formally empty shell has one too.", "Energies are from the valence-band top, and states are counted down to −12 eV, or −17 for Hg 5d, I 5p and Br 4p. A shell may have gaps between its marks, so its centre is a mean and needn't be a level. Weight in a distant band can pull a mark far out, and the centre too.", "The shares of the highest filled and the lowest empty state are means over any states that are degenerate with them. Those within 0.3 eV can differ, since a flatter band nearby can outweigh that state.", "These states are calculated without spin–orbit coupling, which would split Br 4p, Hg 5d and I 5p.", "The remaining notes are on the crystal's structure and ground state.", "r²SCAN binds monovalent Cu in halides too weakly against divalent Cu and the metal, by 0.3 to 0.5 eV for each Cu atom in our tests against measurement. So it makes the real CuCl, CuBr and CuI unstable, and halides with less Cu too stable.", "r²SCAN+rVV10 puts Cu's and Ag's filled d levels too high, so such a compound's gap is typically 1 to 2 eV too narrow, and can close."], "caution": "Some of these results are doubtful; see the notes after them.", "values": {"filled_shells": {"Cu 3d": {"electrons_per_atom": 9.9, "centre_eV": -1.29, "lower_mark_eV": -3.1, "upper_mark_eV": -0.5}, "Hg 5d": {"electrons_per_atom": 10.0, "centre_eV": -7.25, "lower_mark_eV": -7.4, "upper_mark_eV": -6.2}, "I 5p": {"electrons_per_atom": 5.4, "centre_eV": -3.19, "lower_mark_eV": -5.3, "upper_mark_eV": -0.8}, "Br 4p": {"electrons_per_atom": 5.6, "centre_eV": -3.64, "lower_mark_eV": -5.4, "upper_mark_eV": -1.3}}, "shares_within_0.3_eV_of_the_valence_band_top_percent": {"Cu 3d": 58, "I 5p": 32, "Br 4p": 7, "Hg 5d": 1, "the rest": 2}, "shares_within_0.3_eV_of_the_conduction_band_bottom_percent": {"I 5p": 30, "Cu 3d": 7, "Br 4p": 5, "the rest": 57}, "shares_of_the_highest_filled_state_percent": {"Cu 3d": 51, "I 5p": 39, "Br 4p": 8, "Hg 5d": 1, "the rest": 1}, "shares_of_the_lowest_empty_state_percent": {"I 5p": 28, "Cu 3d": 8, "Br 4p": 4, "the rest": 60}}, "structure": {"cell": {"a": 8.399, "b": 8.388, "c": 6.186, "beta": 92.44}, "sites": [["Cu", "4b", 0, 0.2415, 0], ["Hg", "2a", 0.2629, 0, 0.4964], ["I", "2a", 0.523, 0, 0.231], ["I", "4b", 0.2414, 0.2718, 0.7568], ["Br", "2a", 0.9941, 0, 0.2233]], "relaxed_in": "r²SCAN+rVV10", "starting_structure": "a calculated one from the Open Quantum Materials Database"}, "ground_state": {"method": "r²SCAN+rVV10", "program": "our DFT code", "energy_above_hull_meV_per_atom": 22, "magnetic_order": "none"}, "notes_on_the_results": {"notes": ["The rest of the states lies in shells that aren't named, such as most elements' outer s, or in no orbital, as between the atoms. At the conduction-band bottom it is so large that the named shells are a poor description. Most metals' empty p shells aren't projected on, so their neighbours' counts and shares take in part of that weight."]}, "run_times": {"this_property": ["Our DFT code, r²SCAN+rVV10 single point with density of states (7 atoms, 5×5×5 k-mesh, 900-point k-mesh for the density of states): 67 s on 16 vCPUs (Intel Xeon)."]}}